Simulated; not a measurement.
{"subject": "A step of wet etching: the Si–O bond of Si(CH₃)(OH)₂–OSiH₃, attacked in water by two HF, with 3 further water molecules", "context": "The cluster is a free molecule that stands for one site of a low-k organosilicate, with no lattice to hold it. The etchant is met in concentrated HF. Clusters and etchants are crossed systematically, so this needn't be a workable etch, and one step's rate isn't a film's etch rate.", "cluster_smiles": "C[Si:1](O)(O)[O:2][SiH3]", "etchant_smiles": "[FH:3].F", "numbered_atoms": "1 is the centre, 2 leaves it, and 3 or an atom like it attacks. Protons on N, O, S and halogens are free to move, so the names are of the starting forms.", "total_charge": 0, "method": {"search": "A learned potential (OrbMol-v2), with a correction for the solvent that we fitted to DFT, searched at random for the complexes, intermediates and saddles, with protons passing directly or by way of the other molecules. It kept only paths on which the named etchant breaks the named bond, though a water may bind the centre too, and which leave the cluster's other bonds whole. So an attack by another of the molecules, on another bond or on a capping group may be faster. Most of that search ran on a quicker network that we taught to copy the potential, which then refined the lowest. All structures are closed shells, so no path by way of radicals, or of the solid's own electrons and holes, was searched.", "structures_and_vibrations": "B3LYP-D4 in PySCF, in a C-PCM continuum of water with SMD's radii (but at least 2 Å for metals), then converged the lowest candidates, followed each saddle downhill to both its ends by relaxations in short steps, and gave the vibrations, by differences of its forces. Its basis is def2-SVP on H to F, and def2-TZVP on heavier atoms without the main groups' f functions, with diffuse functions on N, chalcogens and halogens. Every structure, vibration and energy here is from DFT or beyond. ", "energies": "Final energies are single points by PySCF, in the def2-TZVPD basis with density fitting, in SMD's continuum of water at 25 °C, with SMD18's radii for Br and I and at least 2 Å for each metal. Elements past Kr have def2's scalar-relativistic core potentials, and there is no other relativity, no spin–orbit coupling and no counterpoise correction. The second continuum is C-PCM, with 1.2 times the van der Waals radii (1.32 Å for H, and at least 2.4 Å for metals) and no surface tensions. The values in a vacuum are on the same structures. There most ions with two or more negative charges don't bind their last electrons, which only the basis holds in. CCSD(T) is a composite estimate of its basis limit in a vacuum, with ωB97M-V's solvation energy added: Hartree–Fock in quadruple zeta, MP2's correlation extrapolated from triple and quadruple zeta (both by PySCF), and Psi4's DLPNO-CCSD(T) less its local MP2 in triple zeta, with its normal cut-offs, but for a tight one on pairs and looser ones on triples. The bases are jun-cc-pV(n+d)Z for H, B to F and Al to Cl, cc-pwCVnZ for the d block, and aug-cc-pwCVnZ less its highest diffuse shell for the heavier p block, with core potentials from Cu on. The d block's outer cores and the heavier p block's d shells are correlated, and other cores are frozen. On 14 small reactions of ours, the local approximation was 0.014 eV (0.6% of their mean size) from canonical CCSD(T) on average, and at most 0.04 eV (3%), and bound every complex a little too weakly.", "charges_and_bond_orders": "Charges, Wiberg's bond orders (both in intrinsic atomic orbitals) and frontier levels are ωB97M-V's in SMD. Atoms are numbered by their lines in that point's own structure, and angles are in degrees.", "free_energies": "A free energy adds to each method's energy the zero-point and thermal terms of a rigid rotor and harmonic oscillator, with Grimme's free-rotor entropy for soft modes, at 1 mol/L. Each state is the lowest arrangement that was found for it, with no symmetry number or entropy of conformers, so values are for one bond. Changes of conformer and of hydrogen bonds, the moves of protons away from an intermediate's centre or within the reactants' and products' complexes, and a metal's uptake of water are all taken to be fast.", "barriers_and_rates": "The barrier is the largest rise in free energy along the path, from the separate reactants, their complex, or any intermediate that is reached before that rise's top. B3LYP-D4, with estimated thermal terms, judges which minima off the path are so reached. But where such a minimum seemed deep enough to raise the barrier, and its way in lay within about 30 kJ/mol of that top, ωB97M-V at 25 °C settles it for all methods. Every method's barrier is along the path that is lowest by ωB97M-V, which needn't be its own lowest. Rates are Eyring's, with no tunnelling or recrossing. The continuum is that of pure water at 25 °C at every temperature, which is a rough stand-in for a hot or concentrated bath, and its own entropy is counted in the energy. Bringing molecules together costs a gas's entropy here, so a barrier from the separate reactants probably grows too fast with temperature, by roughly 15 kJ/mol in 100 K, and these rates give no reliable activation energy."}, "known_errors": "These calculations missed their check against measurements, in every method. On 31 measured rates of molecules in water, ωB97M-V's barriers are 13 kJ/mol (17%) off on average, which is over a hundredfold in rate. It orders 49 of 53 clearly different pairs of molecules' rates rightly, but its differences are about as far off as the measured ones are large. Against 19 etch rates of Si, Ge and their compounds, each taken as one site's barrier, it's 27 kJ/mol (30%) off, and orders only 16 of 21 clear pairs rightly, so it doesn't predict selectivities. Its 22 activation energies are 30 kJ/mol (51%) too low on average. No molecule tested an oxidation, fluoride's attack on Si, or any bond of Si or Ge but Si–O, and nothing tested HfO₂, ZrO₂, a low-k film or any III–V compound but AlN. For Si–O bonds, ωB97M-V's barriers are 13 kJ/mol (19%) too high on average for four methylsiloxanes with H₃O⁺ and OH⁻, but 30 (30%) too low against six etch rates of silica. In our own tests, three new searches in place of the one, with an earlier and less thorough way of following them up, moved 102 barriers by 4 kJ/mol (6%) on average, 13 of them by over 10, and by at most 26. Converging and vibrating the structures again in a triple-zeta basis on every atom moved 21 smaller cases' barriers by 1.2 kJ/mol (1.4%) on average, and by at most 4. The forces leave out the grid's response. Adding it, on a finer grid, moved 34 structures' free energies by 0.3 kJ/mol on average (0.4% of a typical barrier), and by at most 3.", "separate_reactants": {"about": "The zero of every level is the cluster alone at 1 mol/L, and the etchant together with its waters at 1 mol/L, each in the continuum. That leaves out the coming together of HF and HF from a dilute bath, whose free energy is +4 kJ/mol by ωB97M-V at 1 mol/L, from three waters round each.", "cluster": {"centre": "Si2", "centre's_charge": 1.86, "centre's_neighbours": [{"atoms": "Si2–O5", "group": "O(Si), which leaves", "length_ang": 1.635, "bond_order": 0.72, "charge": -1.02, "hydrogen_bonds_accepted": 0}, {"atoms": "Si2–C1", "group": "CH₃", "length_ang": 1.839, "bond_order": 0.8, "charge": -0.94, "angle_from_the_leaving_atom": 112}, {"atoms": "Si2–O3", "group": "OH", "length_ang": 1.648, "bond_order": 0.75, "charge": -0.91, "hydrogen_bonds_accepted": 0, "angle_from_the_leaving_atom": 110}, {"atoms": "Si2–O4", "group": "OH", "length_ang": 1.653, "bond_order": 0.74, "charge": -0.92, "hydrogen_bonds_accepted": 0, "angle_from_the_leaving_atom": 104}], "highest_filled_eV": -10.98, "lowest_empty_eV": 0.73}, "etchant_with_its_waters": {"molecules": "2 HF + 3 H₂O", "highest_filled_eV": -11.835}}, "mechanism": "associative: the centre takes a new group, and the bond breaks afterwards", "lowest_path_found": [{"point": "the reactants' complex", "molecules": "Si₂CH₈O₃ + 2 HF + 3 H₂O", "free_energy_at_25_C_kJ_per_mol": {"ωB97M-V": 22.9, "PBE0-D3(BJ)": 18.0, "r²SCAN-D4": 14.5, "LC-ωPBE-D3(BJ)": 23.9, "ωB97M-V in C-PCM": 28.6}, "energy_without_thermal_terms_by_ωB97M-V_kJ_per_mol": -38.9, "centre": "Si2", "centre's_charge": 1.82, "centre's_neighbours": [{"atoms": "Si2–O5", "group": "O(Si), which leaves", "length_ang": 1.667, "bond_order": 0.67, "charge": -1.01, "hydrogen_bonds_accepted": 1}, {"atoms": "Si2–C1", "group": "CH₃", "length_ang": 1.839, "bond_order": 0.82, "charge": -0.94, "angle_from_the_leaving_atom": 111}, {"atoms": "Si2–O3", "group": "OH", "length_ang": 1.639, "bond_order": 0.78, "charge": -0.92, "hydrogen_bonds_accepted": 0, "angle_from_the_leaving_atom": 107}, {"atoms": "Si2–O4", "group": "OH", "length_ang": 1.639, "bond_order": 0.78, "charge": -0.93, "hydrogen_bonds_accepted": 0, "angle_from_the_leaving_atom": 108}]}, {"point": "saddle 1", "what": "Between the two ends of its descents, Si2–F7 forms.", "unstable_mode_per_cm": "112i", "that_mode_mostly_changes": ["Si2–F7"], "free_energy_at_25_C_kJ_per_mol": {"ωB97M-V": 68.1, "PBE0-D3(BJ)": 72.2, "r²SCAN-D4": 66.6, "LC-ωPBE-D3(BJ)": 70.8, "ωB97M-V in C-PCM": 77.9}, "energy_without_thermal_terms_by_ωB97M-V_kJ_per_mol": 2.7, "centre": "Si2", "centre's_charge": 1.81, "centre's_neighbours": [{"atoms": "Si2–O5", "group": "O(Si), which leaves", "length_ang": 1.703, "bond_order": 0.61, "charge": -1.02, "hydrogen_bonds_accepted": 1}, {"atoms": "Si2–C1", "group": "CH₃", "length_ang": 1.855, "bond_order": 0.8, "charge": -0.93, "angle_from_the_leaving_atom": 102}, {"atoms": "Si2–O3", "group": "OH", "length_ang": 1.687, "bond_order": 0.67, "charge": -0.85, "hydrogen_bonds_accepted": 1, "angle_from_the_leaving_atom": 95}, {"atoms": "Si2–O4", "group": "OH", "length_ang": 1.661, "bond_order": 0.74, "charge": -0.9, "hydrogen_bonds_accepted": 0, "angle_from_the_leaving_atom": 96}, {"atoms": "Si2–F7", "group": "F", "length_ang": 2.159, "bond_order": 0.23, "charge": -0.64, "hydrogen_bonds_accepted": 1, "angle_from_the_leaving_atom": 173}]}, {"point": "intermediate 1", "what": "an adduct", "molecules": "Si₂CH₈O₃F⁻ + HF + H₃O⁺ + 2 H₂O", "free_energy_at_25_C_kJ_per_mol": {"ωB97M-V": 54.4, "PBE0-D3(BJ)": 57.3, "r²SCAN-D4": 48.2, "LC-ωPBE-D3(BJ)": 58.3, "ωB97M-V in C-PCM": 59.0}, "energy_without_thermal_terms_by_ωB97M-V_kJ_per_mol": -21.1, "centre": "Si2", "centre's_charge": 1.82, "centre's_neighbours": [{"atoms": "Si2–O5", "group": "O(Si), which leaves", "length_ang": 1.834, "bond_order": 0.45, "charge": -0.96, "hydrogen_bonds_accepted": 1}, {"atoms": "Si2–C1", "group": "CH₃", "length_ang": 1.868, "bond_order": 0.78, "charge": -0.92, "angle_from_the_leaving_atom": 92}, {"atoms": "Si2–O3", "group": "OH", "length_ang": 1.697, "bond_order": 0.67, "charge": -0.87, "hydrogen_bonds_accepted": 1, "angle_from_the_leaving_atom": 87}, {"atoms": "Si2–O4", "group": "OH", "length_ang": 1.706, "bond_order": 0.65, "charge": -0.85, "hydrogen_bonds_accepted": 1, "angle_from_the_leaving_atom": 87}, {"atoms": "Si2–F7", "group": "F", "length_ang": 1.742, "bond_order": 0.48, "charge": -0.66, "hydrogen_bonds_accepted": 0, "angle_from_the_leaving_atom": 173}]}, {"point": "saddle 2", "what": "Between the two ends of its descents, H20 moves from F7 to O9, H23 moves from O9 to O5 and H25 moves from O10 to F7.", "unstable_mode_per_cm": "536i", "that_mode_mostly_changes": ["O5–H23", "O9–H23"], "free_energy_at_25_C_kJ_per_mol": {"ωB97M-V": 62.1, "PBE0-D3(BJ)": 59.5, "r²SCAN-D4": 49.5, "LC-ωPBE-D3(BJ)": 60.8, "ωB97M-V in C-PCM": 68.0}, "energy_without_thermal_terms_by_ωB97M-V_kJ_per_mol": -9.2, "centre": "Si2", "centre's_charge": 1.82, "centre's_neighbours": [{"atoms": "Si2–O5", "group": "O(Si), which leaves", "length_ang": 1.874, "bond_order": 0.41, "charge": -0.93, "hydrogen_bonds_accepted": 1}, {"atoms": "Si2–C1", "group": "CH₃", "length_ang": 1.866, "bond_order": 0.78, "charge": -0.92, "angle_from_the_leaving_atom": 91}, {"atoms": "Si2–O3", "group": "OH", "length_ang": 1.692, "bond_order": 0.68, "charge": -0.87, "hydrogen_bonds_accepted": 1, "angle_from_the_leaving_atom": 85}, {"atoms": "Si2–O4", "group": "OH", "length_ang": 1.697, "bond_order": 0.67, "charge": -0.86, "hydrogen_bonds_accepted": 1, "angle_from_the_leaving_atom": 86}, {"atoms": "Si2–F8", "group": "F", "length_ang": 1.731, "bond_order": 0.49, "charge": -0.66, "hydrogen_bonds_accepted": 0, "angle_from_the_leaving_atom": 173}], "other_changing_bonds": [{"atoms": "O5–H23", "length_ang": 1.24, "bond_order": 0.38}, {"atoms": "F7–H20", "length_ang": 1.444, "bond_order": 0.19}, {"atoms": "F7–H25", "length_ang": 1.302, "bond_order": 0.28}, {"atoms": "O9–H20", "length_ang": 1.032, "bond_order": 0.64}, {"atoms": "O9–H23", "length_ang": 1.178, "bond_order": 0.45}, {"atoms": "O10–H25", "length_ang": 1.087, "bond_order": 0.55}]}, {"point": "intermediate 2", "what": "an adduct", "molecules": "Si₂CH₉O₃F + HF + 3 H₂O", "free_energy_at_25_C_kJ_per_mol": {"ωB97M-V": 46.0, "PBE0-D3(BJ)": 51.1, "r²SCAN-D4": 45.0, "LC-ωPBE-D3(BJ)": 50.8, "ωB97M-V in C-PCM": 47.0}, "energy_without_thermal_terms_by_ωB97M-V_kJ_per_mol": -25.3, "centre": "Si2", "centre's_charge": 1.84, "centre's_neighbours": [{"atoms": "Si2–O5", "group": "OH(Si), which leaves", "length_ang": 2.023, "bond_order": 0.3, "charge": -0.85, "hydrogen_bonds_accepted": 0}, {"atoms": "Si2–C1", "group": "CH₃", "length_ang": 1.858, "bond_order": 0.8, "charge": -0.93, "angle_from_the_leaving_atom": 88}, {"atoms": "Si2–O3", "group": "OH", "length_ang": 1.679, "bond_order": 0.69, "charge": -0.87, "hydrogen_bonds_accepted": 1, "angle_from_the_leaving_atom": 82}, {"atoms": "Si2–O4", "group": "OH", "length_ang": 1.677, "bond_order": 0.7, "charge": -0.87, "hydrogen_bonds_accepted": 1, "angle_from_the_leaving_atom": 83}, {"atoms": "Si2–F8", "group": "F", "length_ang": 1.696, "bond_order": 0.53, "charge": -0.64, "hydrogen_bonds_accepted": 0, "angle_from_the_leaving_atom": 173}]}, {"point": "saddle 3", "what": "Between the two ends of its descents, Si2–O5 breaks.", "unstable_mode_per_cm": "114i", "that_mode_mostly_changes": ["Si2–O5"], "free_energy_at_25_C_kJ_per_mol": {"ωB97M-V": 44.4, "PBE0-D3(BJ)": 51.0, "r²SCAN-D4": 45.1, "LC-ωPBE-D3(BJ)": 52.0, "ωB97M-V in C-PCM": 45.1}, "energy_without_thermal_terms_by_ωB97M-V_kJ_per_mol": -22.7, "note": "By ωB97M-V, with the thermal terms, it lies under a neighbouring minimum, and so is no barrier from that side.", "centre": "Si2", "centre's_charge": 1.86, "centre's_neighbours": [{"atoms": "Si2–O5", "group": "OH(Si), which leaves", "length_ang": 2.319, "bond_order": 0.18, "charge": -0.88, "hydrogen_bonds_accepted": 0}, {"atoms": "Si2–C1", "group": "CH₃", "length_ang": 1.848, "bond_order": 0.81, "charge": -0.93, "angle_from_the_leaving_atom": 83}, {"atoms": "Si2–O3", "group": "OH", "length_ang": 1.664, "bond_order": 0.71, "charge": -0.87, "hydrogen_bonds_accepted": 1, "angle_from_the_leaving_atom": 78}, {"atoms": "Si2–O4", "group": "OH", "length_ang": 1.663, "bond_order": 0.71, "charge": -0.87, "hydrogen_bonds_accepted": 1, "angle_from_the_leaving_atom": 80}, {"atoms": "Si2–F8", "group": "F", "length_ang": 1.662, "bond_order": 0.57, "charge": -0.62, "hydrogen_bonds_accepted": 0, "angle_from_the_leaving_atom": 175}]}, {"point": "the products' complex", "molecules": "SiCH₅O₂F + SiH₄O + HF + 3 H₂O", "free_energy_at_25_C_kJ_per_mol": {"ωB97M-V": 12.3, "PBE0-D3(BJ)": 11.5, "r²SCAN-D4": 8.4, "LC-ωPBE-D3(BJ)": 18.6, "ωB97M-V in C-PCM": 14.2}, "energy_without_thermal_terms_by_ωB97M-V_kJ_per_mol": -55.9, "centre": "Si2", "centre's_charge": 1.89, "centre's_neighbours": [{"atoms": "Si2–O5", "group": "OH(Si), which leaves", "length_ang": 4.222, "bond_order": 0, "charge": -0.9, "hydrogen_bonds_accepted": 1}, {"atoms": "Si2–C1", "group": "CH₃", "length_ang": 1.833, "bond_order": 0.82, "charge": -0.94}, {"atoms": "Si2–O3", "group": "OH", "length_ang": 1.638, "bond_order": 0.76, "charge": -0.9, "hydrogen_bonds_accepted": 1}, {"atoms": "Si2–O4", "group": "OH", "length_ang": 1.629, "bond_order": 0.79, "charge": -0.93, "hydrogen_bonds_accepted": 0}, {"atoms": "Si2–F8", "group": "F", "length_ang": 1.63, "bond_order": 0.6, "charge": -0.6, "hydrogen_bonds_accepted": 0}]}], "barrier": {"at_25_C_kJ_per_mol": {"ωB97M-V": 68.1, "PBE0-D3(BJ)": 72.2, "r²SCAN-D4": 66.6, "LC-ωPBE-D3(BJ)": 70.8}, "range_over_the_methods_kJ_per_mol": 11.3, "that_range_as_percent_of_ωB97M-V's_barrier": 17, "by_ωB97M-V_it_runs": "from the separate reactants to saddle 1", "its_parts_by_ωB97M-V_kJ_per_mol": {"energy_in_a_vacuum": 52.5, "the_continuum": -49.8, "zero_point_energy": 12.5, "thermal_enthalpy": -0.3, "minus_T_times_entropy": 53.2}, "the_same_rise_by_the_structures'_B3LYP-D4_kJ_per_mol": 71.3}, "rates": [{"celsius": 25, "barrier_by_ωB97M-V_kJ_per_mol": 68.1, "log10_of_the_rate_per_second_with_1_mol_per_L_of_etchant_with_its_parts_together": {"ωB97M-V": 0.9, "PBE0-D3(BJ)": 0.1, "r²SCAN-D4": 1.1, "LC-ωPBE-D3(BJ)": 0.4, "ωB97M-V in C-PCM": -0.9}}, {"celsius": 80, "barrier_by_ωB97M-V_kJ_per_mol": 78.4, "log10_of_the_rate_per_second_with_1_mol_per_L_of_etchant_with_its_parts_together": {"ωB97M-V": 1.3, "PBE0-D3(BJ)": 0.7, "r²SCAN-D4": 1.5, "LC-ωPBE-D3(BJ)": 0.9, "ωB97M-V in C-PCM": -0.2}}], "another_path": {"mechanism": "associative: the centre takes a new group, and the bond breaks afterwards", "points": ["the reactants' complex", {"point": "saddle 4", "what": "Between the two ends of its descents, Si2–F7 forms, H15 moves from O11 to O3 and H21 moves from F7 to F8.", "unstable_mode_per_cm": "138i", "that_mode_mostly_changes": ["Si2–F7"], "free_energy_at_25_C_kJ_per_mol": {"ωB97M-V": 73.7, "PBE0-D3(BJ)": 77.5, "r²SCAN-D4": 67.8, "LC-ωPBE-D3(BJ)": 77.5, "ωB97M-V in C-PCM": 78.7}, "energy_without_thermal_terms_by_ωB97M-V_kJ_per_mol": 12.0, "centre": "Si2", "centre's_charge": 1.83, "centre's_neighbours": [{"atoms": "Si2–O5", "group": "O(Si), which leaves", "length_ang": 1.677, "bond_order": 0.65, "charge": -1.02, "hydrogen_bonds_accepted": 1}, {"atoms": "Si2–C1", "group": "CH₃", "length_ang": 1.845, "bond_order": 0.82, "charge": -0.92, "angle_from_the_leaving_atom": 105}, {"atoms": "Si2–O3", "group": "OH₂", "length_ang": 1.718, "bond_order": 0.59, "charge": -0.74, "hydrogen_bonds_accepted": 0, "angle_from_the_leaving_atom": 96}, {"atoms": "Si2–O4", "group": "OH", "length_ang": 1.647, "bond_order": 0.77, "charge": -0.9, "hydrogen_bonds_accepted": 0, "angle_from_the_leaving_atom": 98}, {"atoms": "Si2–F7", "group": "F", "length_ang": 2.265, "bond_order": 0.18, "charge": -0.63, "hydrogen_bonds_accepted": 1, "angle_from_the_leaving_atom": 173}], "other_changing_bonds": [{"atoms": "O3–H15", "length_ang": 1.038, "bond_order": 0.62}, {"atoms": "F7–H21", "length_ang": 1.244, "bond_order": 0.32}, {"atoms": "F8–H21", "length_ang": 1.059, "bond_order": 0.49}, {"atoms": "O11–H15", "length_ang": 1.506, "bond_order": 0.2}]}, {"point": "intermediate 3", "what": "an adduct", "molecules": "Si₂CH₉O₃F + HF + 3 H₂O", "free_energy_at_25_C_kJ_per_mol": {"ωB97M-V": 30.6, "PBE0-D3(BJ)": 37.2, "r²SCAN-D4": 31.3, "LC-ωPBE-D3(BJ)": 37.7, "ωB97M-V in C-PCM": 31.4}, "energy_without_thermal_terms_by_ωB97M-V_kJ_per_mol": -39.1, "centre": "Si2", "centre's_charge": 1.83, "centre's_neighbours": [{"atoms": "Si2–O5", "group": "O(Si), which leaves", "length_ang": 1.663, "bond_order": 0.69, "charge": -1.02, "hydrogen_bonds_accepted": 0}, {"atoms": "Si2–C1", "group": "CH₃", "length_ang": 1.861, "bond_order": 0.79, "charge": -0.93, "angle_from_the_leaving_atom": 121}, {"atoms": "Si2–O3", "group": "OH", "length_ang": 1.688, "bond_order": 0.68, "charge": -0.86, "hydrogen_bonds_accepted": 1, "angle_from_the_leaving_atom": 117}, {"atoms": "Si2–O4", "group": "OH₂", "length_ang": 1.944, "bond_order": 0.37, "charge": -0.72, "hydrogen_bonds_accepted": 0, "angle_from_the_leaving_atom": 85}, {"atoms": "Si2–F7", "group": "F", "length_ang": 1.722, "bond_order": 0.49, "charge": -0.64, "hydrogen_bonds_accepted": 0, "angle_from_the_leaving_atom": 93}]}, {"point": "saddle 5", "what": "Between the two ends of its descents, Si2–O5 breaks, H24 moves from O10 to F8, H25 moves from O11 to O10, H26 moves from F8 to O5 and H27 moves from O3 to O11.", "unstable_mode_per_cm": "497i", "that_mode_mostly_changes": ["O10–H25", "O11–H25"], "free_energy_at_25_C_kJ_per_mol": {"ωB97M-V": 61.3, "PBE0-D3(BJ)": 63.1, "r²SCAN-D4": 51.3, "LC-ωPBE-D3(BJ)": 62.3, "ωB97M-V in C-PCM": 66.2}, "energy_without_thermal_terms_by_ωB97M-V_kJ_per_mol": 2.9, "centre": "Si2", "centre's_charge": 1.83, "centre's_neighbours": [{"atoms": "Si2–O5", "group": "OH(Si), which leaves", "length_ang": 1.933, "bond_order": 0.36, "charge": -0.88, "hydrogen_bonds_accepted": 0}, {"atoms": "Si2–C1", "group": "CH₃", "length_ang": 1.862, "bond_order": 0.78, "charge": -0.93, "angle_from_the_leaving_atom": 90}, {"atoms": "Si2–O3", "group": "OH", "length_ang": 1.683, "bond_order": 0.69, "charge": -0.86, "hydrogen_bonds_accepted": 1, "angle_from_the_leaving_atom": 86}, {"atoms": "Si2–O4", "group": "OH", "length_ang": 1.673, "bond_order": 0.71, "charge": -0.9, "hydrogen_bonds_accepted": 0, "angle_from_the_leaving_atom": 84}, {"atoms": "Si2–F7", "group": "F", "length_ang": 1.733, "bond_order": 0.49, "charge": -0.64, "hydrogen_bonds_accepted": 1, "angle_from_the_leaving_atom": 174}], "other_changing_bonds": [{"atoms": "O3–H27", "length_ang": 1.536, "bond_order": 0.17}, {"atoms": "O5–H26", "length_ang": 1.091, "bond_order": 0.54}, {"atoms": "F8–H24", "length_ang": 1.467, "bond_order": 0.18}, {"atoms": "F8–H26", "length_ang": 1.29, "bond_order": 0.28}, {"atoms": "O10–H24", "length_ang": 1.025, "bond_order": 0.66}, {"atoms": "O10–H25", "length_ang": 1.241, "bond_order": 0.39}, {"atoms": "O11–H25", "length_ang": 1.177, "bond_order": 0.45}, {"atoms": "O11–H27", "length_ang": 1.026, "bond_order": 0.66}]}, "the products' complex"], "barrier_at_25_C_kJ_per_mol": {"ωB97M-V": 73.7, "PBE0-D3(BJ)": 77.5, "r²SCAN-D4": 67.8, "LC-ωPBE-D3(BJ)": 77.5, "ωB97M-V in C-PCM": 78.7}}, "net_reaction": {"about": "That bond's reaction with the neutral reagent, between separate molecules in the continuum with no explicit water, each at 1 mol/L but for water, which is pure. Against eight measured equilibria, ωB97M-V's net reactions are 28 kJ/mol (109%) too favourable for the four in which HF replaces a borate's OH, and 6 (47%) off on average for the rest. Against the NBS tables (Wagman et al., J. Phys. Chem. Ref. Data 11, Suppl. 2, 1982), ωB97M-V in SMD hydrates a lone HF 14 kJ/mol (43%) too weakly, and a water 4 kJ/mol (16%) too strongly, which by itself makes the side with HF too high.", "smiles": "C[Si](O)(O)O[SiH3] + F >> C[Si](O)(O)F + O[SiH3]", "free_energy_at_25_C_kJ_per_mol": {"ωB97M-V": -34.7, "PBE0-D3(BJ)": -32.7, "r²SCAN-D4": -36.9, "LC-ωPBE-D3(BJ)": -32.0, "CCSD(T)": -32.4, "ωB97M-V in C-PCM": -31.3}, "energy_without_thermal_terms_by_ωB97M-V_kJ_per_mol": -27.6}, "other_saddles_or_held_points": {"about": "These are the structures' own B3LYP-D4 energies, with no thermal terms, above the reactants' complex. None is on the paths above.", "list": [{"between": ["the products' complex", "intermediate 1"], "is_a_saddle": true, "energy_kJ_per_mol": 45.7, "changing_bonds_ang": ["Si–O 1.96", "O–H 1.07", "F–H 1.34", "F–H 1.41", "O–H 1.28", "O–H 1.15", "O–H 1.04"]}, {"between": ["intermediate 3", "intermediate 1"], "is_a_saddle": true, "energy_kJ_per_mol": 53.6, "changing_bonds_ang": ["O–H 1.16", "F–H 1.22", "F–H 1.53", "O–H 1.14", "O–H 1.27"]}, {"between": ["the reactants' complex", "the products' complex"], "is_a_saddle": true, "energy_kJ_per_mol": 69.2, "changing_bonds_ang": ["Si–F 2.04", "F–H 1.17", "F–H 1.46", "F–H 1.29", "O–H 1.58", "O–H 1.09", "O–H 1.03", "O–H 1.18"]}]}, "starts_in_the_search": 9124, "series": ["Si–OSiH₃, with OH or CH₃ on the centre, in which what changes is the number of CH₃ groups on the centre", "Si(OH)₂R–OSiH₃, in which what changes is the group R on the centre", "Si(CH₃)(OH)₂–OSiH₃ with each etchant"], "structures_ang": {"the separate cluster": ["C -0.397 -0.706 -1.971", "Si 0.187 -0.639 -0.228", "O 1.637 -1.423 -0.179", "O -0.876 -1.294 0.856", "O 0.368 0.902 0.288", "Si 0.000 2.008 1.450", "H -0.552 -1.749 -2.290", "H -1.351 -0.166 -2.078", "H 0.341 -0.245 -2.646", "H 2.095 -1.509 0.671", "H -1.137 -2.221 0.750", "H 0.542 1.575 2.761", "H 0.614 3.298 1.059", "H -1.471 2.168 1.558"], "the reactants' complex": ["C 1.082 0.918 3.126", "Si 0.300 0.455 1.527", "O -1.229 -0.058 1.819", "O 0.355 1.734 0.503", "O 1.105 -0.812 0.801", "Si 2.670 -1.227 0.435", "F 0.251 -1.203 -2.919", "F -2.863 -0.784 -0.255", "O -0.643 -2.206 -0.925", "O -2.816 1.108 -1.660", "O -0.225 1.349 -2.146", "H 1.041 0.076 3.835", "H 0.562 1.777 3.579", "H 2.138 1.196 2.978", "H -1.831 -0.308 1.086", "H 0.180 1.598 -0.460", "H 3.334 -0.118 -0.292", "H 3.416 -1.518 1.683", "H 2.612 -2.434 -0.418", "H -3.123 1.894 -1.177", "H -1.523 -1.800 -0.749", "H -0.142 -1.655 -2.076", "H -0.065 -1.849 -0.215", "H -1.852 1.273 -1.886", "H -2.861 0.107 -0.905", "H 0.043 0.474 -2.510", "H 0.083 2.015 -2.780"], "saddle 1": ["C 1.010 -0.497 -2.284", "Si 0.214 -1.055 -0.703", "O -1.301 -0.417 -0.329", "O 0.574 -2.541 -0.055", "O 1.058 -0.137 0.456", "Si 1.430 -0.399 2.041", "F -1.033 -2.269 -1.980", "F -0.935 -2.666 -4.295", "O -1.629 1.775 3.182", "O -1.550 1.955 0.605", "O 0.860 2.585 -0.009", "H 0.265 -0.061 -2.966", "H 1.474 -1.351 -2.803", "H 1.789 0.254 -2.089", "H -2.012 -0.773 -0.886", "H 0.149 -3.273 -0.527", "H 0.261 -0.926 2.789", "H 1.830 0.905 2.623", "H 2.558 -1.353 2.173", "H -0.631 2.338 0.354", "H -0.962 -2.483 -3.302", "H -1.584 0.843 3.455", "H -0.846 2.186 3.582", "H -1.579 1.887 1.624", "H -1.526 0.996 0.240", "H 0.982 2.841 -0.937", "H 1.133 1.639 0.043"], "intermediate 1": ["C 1.582 1.774 1.903", "Si 0.003 1.043 1.224", "O -0.741 -0.315 1.919", "O -0.673 1.660 -0.215", "O 0.922 -0.134 0.159", "Si 1.418 -1.670 0.529", "F -1.037 2.089 2.150", "F 1.858 0.681 -1.888", "O -2.396 -1.660 0.140", "O -1.780 -0.062 -1.770", "O 0.136 -0.945 -3.232", "H 2.204 2.145 1.071", "H 1.414 2.597 2.611", "H 2.170 0.991 2.410", "H -1.328 0.668 -1.209", "H -1.279 2.401 -0.060", "H 1.951 -1.742 1.911", "H 2.504 -2.006 -0.425", "H 0.331 -2.663 0.370", "H -1.310 -0.097 2.673", "H 0.864 -0.362 -2.922", "H -3.316 -1.540 0.424", "H -1.845 -1.246 0.850", "H -2.074 -0.768 -1.084", "H -1.055 -0.459 -2.380", "H 1.454 0.368 -0.983", "H 0.025 -0.748 -4.175"], "saddle 2": ["C 0.091 -0.518 -2.875", "Si -0.794 -0.499 -1.233", "O -0.873 -1.863 -0.234", "O -1.373 0.971 -0.611", "O 0.799 -0.110 -0.325", "Si 1.944 -1.205 0.187", "F 0.700 2.568 2.336", "F -2.353 -0.857 -1.895", "O 1.466 2.186 0.017", "O -1.295 1.308 1.983", "O -1.168 -1.249 2.465", "H 0.865 -1.303 -2.883", "H 0.613 0.441 -3.024", "H -0.584 -0.688 -3.725", "H -1.610 -2.457 -0.446", "H -2.268 1.179 -0.919", "H 2.116 -2.283 -0.812", "H 1.595 -1.792 1.501", "H 3.212 -0.447 0.324", "H 1.177 2.410 0.982", "H -1.200 0.345 2.289", "H 0.980 2.785 -0.574", "H 1.111 1.082 -0.190", "H -1.347 1.240 0.974", "H -0.387 1.866 2.199", "H -1.031 -1.557 1.536", "H -0.387 -1.554 2.952"], "intermediate 2": ["C 0.006 -0.493 -2.896", "Si -0.953 -0.539 -1.305", "O -0.860 -1.869 -0.284", "O -1.510 0.901 -0.650", "O 0.753 -0.051 -0.334", "Si 1.924 -1.111 0.245", "F 0.647 2.552 2.437", "F -2.460 -0.981 -1.944", "O 1.372 2.438 -0.159", "O -1.312 1.280 2.026", "O -1.251 -1.382 2.455", "H 0.790 -1.267 -2.894", "H 0.511 0.479 -3.007", "H -0.641 -0.657 -3.769", "H -1.509 -2.563 -0.477", "H -2.416 1.122 -0.916", "H 2.124 -2.193 -0.740", "H 1.530 -1.664 1.557", "H 3.159 -0.306 0.389", "H 1.214 2.603 0.799", "H -1.243 0.329 2.313", "H 0.994 0.943 -0.318", "H 2.319 2.595 -0.299", "H -1.395 1.218 1.039", "H -0.227 1.959 2.281", "H -1.085 -1.625 1.515", "H -0.481 -1.718 2.938"], "saddle 3": ["C -0.020 -0.536 -2.873", "Si -1.114 -0.583 -1.385", "O -0.980 -1.849 -0.313", "O -1.551 0.864 -0.691", "O 0.841 -0.054 -0.256", "Si 2.005 -1.139 0.225", "F 0.531 2.653 2.462", "F -2.583 -0.985 -2.051", "O 1.431 2.506 -0.096", "O -1.350 1.276 2.000", "O -1.168 -1.374 2.446", "H 0.754 -1.316 -2.813", "H 0.489 0.435 -2.948", "H -0.608 -0.699 -3.788", "H -1.611 -2.572 -0.457", "H -2.438 1.175 -0.934", "H 2.126 -2.208 -0.791", "H 1.654 -1.741 1.533", "H 3.291 -0.411 0.349", "H 1.213 2.680 0.847", "H -1.239 0.332 2.298", "H 1.074 0.924 -0.242", "H 2.382 2.678 -0.177", "H -1.416 1.199 1.015", "H -0.300 2.021 2.280", "H -1.064 -1.602 1.494", "H -0.347 -1.675 2.865"], "the products' complex": ["C 1.439 0.573 -2.817", "Si -0.168 0.819 -1.969", "O -0.779 -0.617 -1.472", "O -0.075 1.905 -0.758", "O 1.095 -0.032 1.968", "Si 2.461 0.861 1.652", "F -1.548 -3.089 1.363", "F -1.221 1.431 -3.053", "O 0.472 -2.192 0.433", "O -2.749 -0.852 0.357", "O -1.290 1.125 1.522", "H 1.846 1.537 -3.159", "H 1.321 -0.086 -3.692", "H 2.166 0.115 -2.129", "H -1.591 -0.656 -0.901", "H -0.567 1.736 0.084", "H 2.895 0.677 0.246", "H 2.202 2.299 1.907", "H 3.525 0.363 2.554", "H -2.528 -1.717 0.766", "H 0.772 -1.470 1.043", "H 0.152 -1.704 -0.362", "H -0.652 -2.724 0.976", "H -3.701 -0.864 0.176", "H -1.952 0.454 1.222", "H 0.210 0.412 1.873", "H -1.734 1.696 2.167"], "saddle 4": ["C 1.447 0.401 -1.644", "Si 0.824 -0.586 -0.215", "O -0.884 -0.573 -0.032", "O 1.543 -1.976 0.298", "O 1.156 0.360 1.130", "Si 1.637 0.045 2.681", "F 0.245 -2.046 -1.846", "F -1.008 -1.674 -3.740", "O -2.026 1.008 1.515", "O -0.142 2.881 1.057", "O -2.703 -1.022 -1.746", "H 0.647 0.578 -2.378", "H 2.259 -0.137 -2.156", "H 1.832 1.373 -1.300", "H -1.577 -0.797 -0.770", "H 1.439 -2.717 -0.319", "H 1.541 1.320 3.428", "H 3.038 -0.439 2.706", "H 0.754 -0.966 3.312", "H 0.506 2.146 1.038", "H -0.398 -1.847 -2.892", "H -2.022 0.715 2.440", "H -1.349 0.076 0.672", "H 0.165 3.473 1.760", "H -1.437 1.809 1.479", "H -3.210 -0.203 -1.863", "H -2.280 -1.201 -2.616"], "intermediate 3": ["C -0.064 0.756 -2.680", "Si 0.281 -0.433 -1.290", "O -0.978 -1.014 -0.328", "O 0.353 1.083 -0.077", "O 1.834 -0.722 -0.768", "Si 2.935 -1.924 -0.980", "F 0.255 -1.858 -2.258", "F -1.133 0.047 3.617", "O 1.274 0.545 2.359", "O -1.919 2.443 0.291", "O -2.457 0.038 1.590", "H -0.837 1.488 -2.396", "H -0.386 0.241 -3.596", "H 0.852 1.326 -2.909", "H -1.920 -0.398 0.862", "H 0.706 0.880 0.839", "H 4.129 -1.567 -0.176", "H 2.410 -3.229 -0.508", "H 3.336 -2.048 -2.404", "H -2.333 1.748 0.846", "H -1.717 0.024 2.786", "H 1.804 -0.267 2.338", "H 0.484 0.321 2.895", "H -1.821 3.211 0.875", "H -1.317 -1.874 -0.620", "H -0.475 1.631 0.040", "H -3.294 -0.449 1.653"], "saddle 5": ["C -0.070 2.083 -1.711", "Si 0.369 1.395 -0.037", "O -0.777 0.486 0.795", "O 1.947 1.409 0.516", "O 0.898 -0.271 -0.860", "Si 2.327 -1.113 -0.612", "F -0.025 2.829 0.854", "F -0.692 -1.354 -2.263", "O -2.187 2.169 2.468", "O -1.305 -3.159 -0.667", "O -0.721 -2.008 1.376", "H 0.838 2.155 -2.332", "H -0.768 1.413 -2.237", "H -0.526 3.082 -1.646", "H -0.717 -3.919 -0.809", "H 2.162 2.135 1.118", "H 3.484 -0.381 -1.168", "H 2.155 -2.385 -1.355", "H 2.531 -1.412 0.820", "H -1.339 0.990 1.431", "H -1.391 -2.163 2.063", "H -2.027 2.039 3.416", "H -1.503 2.803 2.183", "H -1.075 -2.467 -1.388", "H -1.012 -2.605 0.404", "H 0.163 -0.743 -1.514", "H -0.741 -1.007 1.154"]}, "run_times": ["search by a learned potential (OrbMol-v2) plus a model of solvation (27 atoms): 1,105 s on 32 vCPUs (AMD EPYC).", "convergence of saddles, with the descents to their ends, by B3LYP-D4 in C-PCM water, in PySCF, 9 runs (27 atoms): 261 to 1,135 s each on 8 vCPUs (AMD EPYC, Intel Xeon).", "relaxation of the lowest candidates by B3LYP-D4 in C-PCM water, in PySCF, 8 runs (27 atoms): 68 to 615 s each on 8 vCPUs (AMD EPYC).", "vibrations by B3LYP-D4 in C-PCM water, in PySCF, 11 runs (27 atoms): 680 to 1,422 s each on 16 vCPUs (AMD EPYC, Intel Xeon).", "def2-TZVPD single points in PySCF, in four functionals in SMD water, and in ωB97M-V also in C-PCM and a vacuum, 19 runs (2 to 27 atoms): 11 to 1,387 s each on 4 vCPUs (AMD EPYC, Intel Xeon).", "search by a learned potential (OrbMol-v2) plus a model of solvation, 3 runs (13 to 14 atoms): 100 to 165 s each on 16 vCPUs (AMD EPYC, Intel Xeon).", "relaxation of the lowest candidates by B3LYP-D4 in C-PCM water, in PySCF, 6 runs (2 to 14 atoms): 12 to 193 s each on 4 vCPUs (AMD EPYC).", "vibrations by B3LYP-D4 in C-PCM water, in PySCF, 6 runs (2 to 14 atoms): 7 to 393 s each on 4 vCPUs (AMD EPYC, Intel Xeon).", "search by a learned potential (OrbMol-v2) plus a model of solvation, 3 runs (2 to 10 atoms): 11 to 195 s each on 4 vCPUs (AMD EPYC)."]}